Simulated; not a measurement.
{"formula": "C5H10N2S5", "space_group": "P-1", "property": "refractive index and optical absorption", "method": {"name": "r²SCAN+rVV10 by independent particles, moved to HSE06's gap, without excitons, local fields, phonons or spin–orbit coupling", "program": "dft", "known_error": "In our tests on three crystals of molecules or rare-gas atoms the refractive index was 6 to 9% too high, partly because their relaxed cells are denser than the measured ones."}, "notes": ["Local fields, which are strong in a molecule or a molecular ion, would lower the index most along its bonds, and can halve the birefringence.", "The onsets rest on HSE06's gap, which is too narrow in such crystals, and leave out excitons, which lower a real edge and so take back much of that error, or reverse it. In our two tests, that gap lay 0.3 and 0.4 eV above the measured edge of absorption.", "Coordinates of k are in the reciprocal axes of the conventional cell.", "The remaining notes are on the crystal's structure and ground state.", "In a crystal of molecules, the gap in r²SCAN+rVV10 was typically 35 to 45% narrower than by G₀W₀ in our tests."], "values": {"refractive_index_at_long_wavelengths": 1.95, "electronic_permittivity": 3.79, "refractive_index_at_589_nm": 2.01, "refractive_index_at_589_nm_by_polarisation": {"nearly perpendicular to the ac plane": 1.73, "at 8° from a": 1.99, "at 4° from c": 2.27}, "birefringence_at_long_wavelengths": 0.466, "birefringence_at_589_nm": 0.539, "abbe_number": 19, "onset_of_direct_absorption_at_1_per_μm_eV": 4.18, "onset_above_band_gap_eV": 0.09, "onset_of_direct_absorption_at_10_per_μm_eV": 4.36, "direct_absorption_at_589_nm_per_μm": 0, "efficiency_of_an_ideal_solar_cell_0.5_μm_thick_by_direct_absorption_percent": 0.0}, "structure": {"cell": {"a": 7.094, "b": 7.627, "c": 10.172, "alpha": 101.81, "beta": 97.39, "gamma": 102.63}, "sites": [["C", "2i", 0.0303, 0.1898, 0.2291], ["C", "2i", 0.1594, 0.3296, 0.79], ["C", "2i", 0.1904, 0.6932, 0.2674], ["C", "2i", 0.3109, 0.8712, 0.6592], ["C", "2i", 0.324, 0.2519, 0.1263], ["H", "2i", 0.0039, 0.6557, 0.3972], ["H", "2i", 0.0305, 0.2483, 0.0435], ["H", "2i", 0.1446, 0.1936, 0.8125], ["H", "2i", 0.1824, 0.4351, 0.8851], ["H", "2i", 0.2224, 0.9454, 0.6065], ["H", "2i", 0.2846, 0.3595, 0.7394], ["H", "2i", 0.3562, 0.1162, 0.1123], ["H", "2i", 0.3626, 0.3124, 0.0424], ["H", "2i", 0.4095, 0.3411, 0.2229], ["H", "2i", 0.4659, 0.9452, 0.686], ["N", "2i", 0.015, 0.6686, 0.3004], ["N", "2i", 0.1162, 0.2323, 0.1269], ["S", "2i", 0.1462, 0.1656, 0.3745], ["S", "2i", 0.2302, 0.8474, 0.8151], ["S", "2i", 0.2505, 0.7279, 0.1193], ["S", "2i", 0.283, 0.6385, 0.555], ["S", "2i", 0.3926, 0.6911, 0.3873]], "relaxed_in": "r²SCAN+rVV10", "starting_structure": "a measured one from the Crystallography Open Database"}, "ground_state": {"method": "r²SCAN+rVV10", "program": "dft", "energy_above_hull_meV_per_atom": 148, "magnetic_order": "none"}, "notes_on_the_results": {"notes": ["Every transition is moved up by 0.82 eV, which makes the least direct gap 4.11 eV, as in HSE06. The band gap in HSE06 is 4.08 eV, and without phonons nothing is absorbed between the two.", "The transition across r²SCAN+rVV10's least direct gap, at the zone-boundary point k = (0.5, 0, −0.5), is forbidden or nearly so: its Kane energy 2|p|²/m is under 0.01 eV. The first transition at that point whose mean Kane energy is 1 eV or more lies 0.74 eV higher.", "Some polarisation reaches 1 per μm at 4.16 eV, and at 4.27 eV all of them do, a spread of 0.10 eV. The first polarisation lies at 18° from a and the last nearly perpendicular to the ac plane, 81° apart.", "Up to 11 eV, the mean ε₂, smoothed by 0.1 eV, has peaks of 6.1 at 5.0 eV and 3.6 at 7.8 eV.", "The remaining notes are on the crystal's structure and ground state.", "Its volume ends 5% smaller than in the measured structure from which it began. The calculation leaves out thermal and zero-point expansion."]}, "run_times": {"this_property": ["HSE06 single point with band energies (44 atoms, 12 k-points, bands at 7 k-points): 22 s on 16 vCPUs (AMD EPYC).", "r²SCAN+rVV10 single point with independent-particle optics (44 atoms, 36 k-points, 18-point k-mesh for the optics, 188 bands, k·p interpolation between the k-points): 26 s on 16 vCPUs (AMD EPYC).", "r²SCAN+rVV10 single point with independent-particle optics (44 atoms, 36 k-points, 1 k-point for the optics, 65 empty bands): 27 s on 16 vCPUs (AMD EPYC).", "Together these used 20 vCPU-minutes."]}}